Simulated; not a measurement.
{"material": "amorphous Fe₆₆B₂₆Ga₈", "nominal_atomic_percent": {"B": 26.0, "Fe": 66.0, "Ga": 8.0}, "how_its_cells_were_made": "The learned potential PET-OMat-S 1.0 cooled 4 melts of about 100 atoms (starting temperature 2600 to 3000 K) at 72 to 81 K/ps, with its pressure corrected to DFT's, to 45% of their starting temperature, and then to 300 K in a few ps. VASP, in r²SCAN at one k-point, with collinear spin from a ferromagnetic start, then relaxed each glass's atoms and volume at 0 K. So fast a quench leaves more disorder than a real glass has, and the composition may really crystallise or unmix.", "cell": "Number 1 of 4. One cell's values scatter about the glass's.", "atoms_in_the_cell": {"B": 26, "Fe": 66, "Ga": 8}, "structure": {"method": "A learned potential's quench, relaxed in r²SCAN by VASP.", "cubic_cell_side_angstrom": 10.105, "positions_angstrom": {"B": [[3.4, 4.38, 8.13], [9.48, 3.45, 8.4], [0.23, 5.02, 3.02], [1.9, 5.16, 3.76], [5.35, 2.79, 4.75], [8.49, 5.95, 5.55], [4.98, 1.13, 7.19], [0.96, 1.71, 3.23], [1.27, 6.17, 6.95], [7.25, 1.3, 9.81], [7.82, 0.32, 6.38], [3.04, 8.01, 3.71], [4.81, 5.72, 4.63], [2.39, 2.4, 5.84], [7.02, 8.29, 3.87], [4.05, 5.12, 6.41], [6.97, 4.67, 9.11], [2.45, 2.08, 4.03], [0.08, 0.77, 0.96], [9.4, 1.66, 3.82], [4.2, 3.95, 2.07], [4.69, 9.56, 7.2], [3.65, 8.25, 7.32], [4.29, 9.71, 3.63], [1.86, 3.29, 0.4], [7.48, 3.36, 2.13]], "Fe": [[0.72, 2.29, 7.23], [9.75, 4.62, 6.75], [8.26, 5.29, 1.91], [4.43, 0.69, 9.16], [5.98, 4.43, 5.84], [7.67, 3.73, 7.45], [2.82, 6.51, 5.18], [1.89, 1.41, 1.38], [9.59, 7.13, 6.88], [5.89, 4.25, 3.27], [8.94, 7.09, 3.57], [7.09, 2.07, 3.79], [5.53, 7.97, 8.34], [2.11, 4.38, 6.47], [4.26, 3.01, 6.82], [7.04, 6.57, 10.02], [8.91, 2.12, 5.78], [3.58, 3.97, 4.53], [9.71, 3.03, 2.19], [8.28, 10.01, 4.39], [4.01, 1.21, 5.15], [5.25, 5.23, 8.27], [2.66, 2.53, 8.67], [3.36, 9.0, 5.44], [4.3, 2.02, 2.99], [6.62, 0.1, 8.04], [0.44, 5.94, 4.96], [1.08, 0.8, 5.22], [5.11, 6.95, 6.33], [9.69, 9.76, 7.0], [0.61, 4.89, 0.95], [4.63, 6.74, 0.11], [5.89, 9.77, 5.36], [0.0, 9.91, 2.74], [6.08, 1.97, 1.27], [3.08, 6.41, 7.97], [6.56, 1.93, 6.2], [8.06, 3.31, 0.08], [8.51, 1.56, 8.17], [1.29, 4.56, 8.73], [2.18, 3.58, 2.44], [5.86, 4.51, 0.8], [5.88, 2.68, 8.75], [1.42, 9.08, 1.01], [1.62, 8.25, 7.03], [0.19, 2.39, 9.88], [1.37, 7.14, 2.88], [3.77, 8.15, 1.86], [7.35, 6.1, 7.37], [8.86, 9.96, 9.91], [8.2, 1.15, 1.78], [3.71, 5.89, 2.72], [2.8, 0.56, 7.13], [9.7, 7.14, 1.14], [6.86, 6.22, 4.45], [3.2, 8.73, 9.38], [3.91, 2.53, 0.6], [2.33, 10.0, 3.31], [6.2, 6.96, 2.13], [8.56, 4.24, 4.21], [7.61, 8.15, 5.92], [4.01, 0.27, 1.42], [3.35, 4.71, 0.15], [0.79, 3.36, 4.58], [5.04, 7.76, 4.09], [6.1, 9.89, 2.78]], "Ga": [[0.49, 8.54, 4.85], [5.85, 9.07, 0.39], [1.3, 0.39, 8.98], [0.39, 8.1, 9.06], [7.99, 8.24, 8.4], [9.16, 5.61, 9.18], [2.14, 6.75, 0.45], [8.07, 8.72, 1.87]]}}, "density": {"method": "The volume that VASP's r²SCAN gave after the learned potential's quench.", "known_error": "Against 31 measured amorphous metals it was 3% high on average, and its root-mean-square error in a change was 9%.", "g_per_cm3": 7.28}}